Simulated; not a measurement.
{"formula": "CuCdPu2O8", "space_group": "Cmmm", "property": "Bader charges", "method": {"name": "r²SCAN+U (U = 1 eV on Pu), with Bader's analysis of the density", "program": "our DFT code", "known_error": "In our tests on over 100 crystals, our DFT code's and VASP's mean charges of an element differed by 0.01 e in the median, and by about 0.3 e at most, in perchlorates, where our DFT code's match a calculation with all the electrons."}, "notes": ["Sites are numbered by element in the order of the structure's list, and are given only where an element's atoms differ by 0.05 e or more.", "A Bader charge is not an oxidation state: in a salt it's usually smaller, and in an alloy it also counts how the atoms share the space.", "Our own script averages the atoms' charges, and gives any maximum of the density on a bond between two like atoms of a non-metal or metalloid to those atoms.", "The values leave out spin–orbit coupling.", "The remaining notes are on the crystal's structure and ground state.", "r²SCAN+U can choose the wrong magnetic order, or give one to a crystal that really has none."], "caution": "The crystal's structure or ground state is in some doubt; see the notes after the results.", "values": {"mean_charges_e": {"Cu": 1.3, "Cd": 1.41, "Pu": 2.71, "O": -1.02}, "charges_of_unlike_sites_e": {"O1": -1.07, "O2": -1.1, "O3": -0.94}, "mean_basin_volumes_Å3": {"Cu": 9.4, "Cd": 13.8, "Pu": 14.3, "O": 13.0}}, "structure": {"cell": {"a": 6.659, "b": 6.62, "c": 7.061}, "sites": [["Cu", "2a", 0, 0, 0], ["Cd", "2d", 0, 0, 0.5], ["Pu", "4l", 0, 0.5, 0.2446], ["O", "4i", 0, 0.2914, 0], ["O", "4j", 0, 0.3145, 0.5], ["O", "8o", 0.2185, 0, 0.2366]], "relaxed_in": "r²SCAN+U (U = 1 eV on Pu)", "starting_structure": "a calculated one from the Alexandria database"}, "ground_state": {"method": "r²SCAN+U", "program": "our DFT code", "energy_above_hull_meV_per_atom": 150, "magnetic_order": "antiferromagnetic"}, "notes_on_the_results": {"notes": ["The remaining notes are on the crystal's structure and ground state.", "The ground state's moments on plutonium are the spins alone, without the orbital moments that spin–orbit coupling brings. The real moments on plutonium, and their order, may be quite different, or they may vanish.", "An order of the f orbitals strains the crystal by up to 0.7% and shifts atoms by up to 0.08 Å, which is averaged out in the structure that is given.", "The crystal has moments on Cu, which has no U, and in our tests on such compounds the gap in r²SCAN+U was typically a third of HSE06's."]}, "run_times": {"this_property": ["Our DFT code, r²SCAN+U single point with Bader charges (24 atoms, 128 k-points, spin-polarised): 98 s on 16 vCPUs (Intel Xeon)."]}}